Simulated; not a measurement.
{"formula": "LaV(PO4)2", "space_group": "C2/m", "property": "orbital make-up of the electronic states", "method": {"name": "r²SCAN+U (U = 1 eV on V), with Löwdin's projections of the states", "program": "our DFT code", "known_error": "In our tests on eleven compounds of Cr to Ni, VASP's U, which acts on other orbitals than our DFT code's, gave the d states 1 to 9 points more of the valence edge, in one made the lowest empty state another band's, and moved the d states' centre up by up to 0.4 eV and the anion's p down by up to 0.6 in the five where those were compared, while another choice of orbitals often changes a share by 10 to 60% of itself."}, "notes": ["Our DFT code projects the states on free atoms' orbitals, made orthogonal by Löwdin's method, and our own script averages over energy, so counts and shares are approximate.", "A shell's centre is the mean energy of the middle 80% of its filled states, over all its element's atoms, and its marks are the means around their 10% and 90% points. Its count includes its share of the bonds, so a formally empty shell has one too.", "What a shell has below the lowest energy that is counted, as in the 2s bands of N, O and F, is left out, so its count can be short.", "Energies are from the valence-band top, and states are counted down to −12 eV. A shell may have gaps between its marks, so its centre is a mean and needn't be a level. Weight in a distant band can pull a mark far out, and the centre too.", "The U lowers the filled states of the shell that it acts on and raises the empty ones, so these figures depend on its size.", "The shares of the highest filled and the lowest empty state are means over any states that are degenerate with them. Those within 0.3 eV can differ, since a flatter band nearby can outweigh that state.", "The rest of the states lies in shells that aren't named, such as most elements' outer s, or in no orbital, as between the atoms. Most metals' empty p shells aren't projected on, so their neighbours' counts and shares take in part of that weight.", "The d shell of La is wide enough to take in part of the neighbours' states, so its weight in the filled states can be too high.", "The f shell of La is empty in the free atom, so its count is mixed in from other states, and its weight in the filled states depends much on the projection.", "The remaining notes are on the crystal's structure and ground state.", "In our tests on oxides, the gap in r²SCAN with a U missed measured ones by 0.5 eV on average, and was about as often too wide as too narrow.", "r²SCAN+U can choose the wrong magnetic order, or give one to a crystal that really has none.", "With a U, an order of the d orbitals can distort a crystal far more than it really does."], "caution": "The crystal's structure or ground state is in some doubt; see the notes after the results.", "structure": {"cell": {"a": 8.865, "b": 5.116, "c": 6.794, "beta": 90.98}, "sites": [["La", "2a", 0, 0, 0], ["V", "2c", 0, 0, 0.5], ["P", "4i", 0.3337, 0, 0.2365], ["O", "4i", 0.1713, 0, 0.3073], ["O", "4i", 0.3324, 0, 0.0118], ["O", "8j", 0.0816, 0.2548, 0.6919]], "relaxed_in": "r²SCAN+U (U = 1 eV on V)", "starting_structure": "a calculated one from the Alexandria database"}, "values": {"filled_shells": {"La 5d": {"electrons_per_atom": 1.0, "centre_eV": -4.26, "lower_mark_eV": -7.3, "upper_mark_eV": -2.0}, "La 4f": {"electrons_per_atom": 0.2, "centre_eV": -3.1, "lower_mark_eV": -6.4, "upper_mark_eV": -1.6}, "V 3d": {"electrons_per_atom": 3.0, "centre_eV": -2.32, "lower_mark_eV": -7.4, "upper_mark_eV": -0.1}, "P 3p": {"electrons_per_atom": 1.0, "centre_eV": -6.36, "lower_mark_eV": -7.6, "upper_mark_eV": -3.8}, "O 2p": {"electrons_per_atom": 5.0, "centre_eV": -4.09, "lower_mark_eV": -7.6, "upper_mark_eV": -1.8}}, "shares_within_0.3_eV_of_the_valence_band_top_percent": {"V 3d": 74, "O 2p": 22, "P 3p": 1, "La 5d": 1, "the rest": 2}, "shares_within_0.3_eV_of_the_conduction_band_bottom_percent": {"V 3d": 86, "O 2p": 10, "La 5d": 1, "P 3p": 1, "the rest": 1}, "shares_of_the_highest_filled_state_percent": {"V 3d": 69, "O 2p": 28, "La 5d": 1, "the rest": 1}, "shares_of_the_lowest_empty_state_percent": {"V 3d": 89, "O 2p": 6, "P 3p": 2, "La 5d": 1, "the rest": 2}}, "ground_state": {"method": "r²SCAN+U", "program": "our DFT code", "energy_above_hull_meV_per_atom": 44, "magnetic_order": "antiferromagnetic"}, "notes_on_the_results": {"notes": ["The remaining notes are on the crystal's structure and ground state.", "The crystal's relaxation began in space group P-3m1 with 12 atoms in the primitive cell, and didn't keep that symmetry.", "The electrons with a U may settle in several states, and this is the lowest that a search found in this cell."]}, "run_times": {"this_property": ["Our DFT code, r²SCAN+U single point with density of states (24 atoms, 6×6×6 k-mesh, 13×13×13 k-mesh for the density of states, spin-polarised): 4.0 min on 16 vCPUs (Intel Xeon)."]}}